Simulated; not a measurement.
{"formula": "Y2Ir3Ge5", "space_group": "Ibam", "property": "optical response and colour of a metal", "method": {"name": "r²SCAN", "program": "dft", "known_error": "In our tests on 21 metals, its reflectance near 633 nm missed the measured one by 4 percentage points in the median, but by 19 to 28 in copper, TiN and AuAl₂, and in an earlier test by 38 in VN."}, "notes": ["The spectrum is that of independent particles, without local fields or spin–orbit coupling. The free electrons' damping isn't calculated, but taken as 0.1 eV. The transitions between bands are smeared by 0.1 eV, and their lifetimes, which would smooth peaks and dips, are left out.", "A reflectance is a flat surface's at normal incidence, and the colour is that of its mirror reflection in daylight. They and ε are means over polarisations. The film is free-standing and has that mean ε, and the sunlight is AM1.5G. The sphere is far smaller than the wavelength, and a value for a range is a mean over photon energy.", "The lowest plasmon is taken as the first energy at which ε₁ rises through zero with an ε₂ under 2, or under 5 if that zero is sharp. The strongest peak of energy loss can lie far higher. Over 8 eV ε₁ often grazes zero, so the plasmon can be many eV wide, and another zero could have counted. Its energy hasn't been tested against measurement."], "values": {"unscreened_plasma_energy_of_free_electrons_eV": 2.56, "polarisation_of_plasmon_and_onset": "none, as they are those of the mean ε", "lowest_plasmon_eV": 18.75, "interband_onset_eV": null, "reflectance_percent": {"450 nm": 43, "550 nm": 42, "633 nm": 41, "650 nm": 43}, "permittivity_at_633_nm": {"ε1": 5.6, "ε2": 13}, "interband_ε2": {"0.5 eV": 60, "0.75 eV": 31, "1 eV": 20, "1.25 eV": 19, "1.5 eV": 20, "2 eV": 13, "3 eV": 14, "5 eV": 11}, "colour_CIELAB": {"L*": 71, "a*": 0, "b*": -1, "C*": 1}, "sunlight_absorbed_by_an_opaque_piece_percent": 52, "daylight_through_a_10_nm_film_percent": 31, "width_of_hyperbolic_range_eV": 0.0, "absorption_of_a_small_sphere_in_water_um2_per_um3": {"400 to 700 nm": 12, "700 to 1350 nm": 6.3}, "mean_interband_ε2_from_800_to_2500_nm": 26}, "structure": {"cell": {"a": 10.2, "b": 11.712, "c": 6.007}, "sites": [["Y", "8j", 0.2252, 0.3662, 0], ["Ir", "4a", 0, 0, 0.25], ["Ir", "8j", 0.1116, 0.642, 0], ["Ge", "4b", 0.5, 0, 0.25], ["Ge", "8g", 0, 0.2239, 0.25], ["Ge", "8j", 0.1612, 0.0986, 0]], "relaxed_in": "r²SCAN", "starting_structure": "a calculated one from the Materials Project"}, "ground_state": {"method": "r²SCAN", "program": "dft", "energy_above_hull_meV_per_atom": 0, "magnetic_order": "none"}, "notes_on_the_results": {"notes": ["The free electrons' plasma energy is 2.56 eV (2.5 along a, 2.5 along b and 2.6 along c). The mean ε₁ first rises through zero at 0.99 eV, but with an ε₂ of 21 that is too damped to count as a plasmon. The lowest zero that is sharp, or has little loss, is the plasmon at 18.75 eV.", "The mean ε₂ of the transitions between bands is already over 1 at 0.3 eV, the lowest energy that is looked at, so no onset is given. A clear window, in which it stays under 1 just above the plasmon, is looked for only where the plasmon lies under 5 eV.", "At 633 nm, depending on the polarisation, it reflects 43% along a, 40% along b and 41% along c, a contrast of 4 points by the unrounded values.", "The absorption of a small sphere of it in water has no strong, clear peak between 0.5 and 5 eV, but rises to 44 μm² per μm³ by 5 eV. The sphere's plasmon needs ε₁ near −3.5 and a small ε₂.", "From 6.01 eV to 6.57 eV, ε₁ is negative for one polarisation and positive for another, and that is the widest of several such stretches. But to count as hyperbolic it has to be larger in size than ε₂ in both, and no such range is 0.05 eV wide. Within that stretch it comes nearest at 6.49 eV, where ε is −1.0 + 11i along a, −0.64 + 9.8i along b and 0.95 + 11i along c."]}, "run_times": {"this_property": ["r²SCAN single point with independent-particle optics (20 atoms, 192 k-points, 155 empty bands): 40 min on 16 vCPUs (AMD EPYC)."]}}